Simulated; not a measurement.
{"formula": "BaLaCu2Sb2", "space_group": "P-3m1", "property": "optical response and colour of a metal", "method": {"name": "r²SCAN+rVV10", "program": "dft", "known_error": "In our tests on 21 metals, its reflectance near 633 nm missed the measured one by 4 percentage points in the median, but by 19 to 28 in copper, TiN and AuAl₂, and in an earlier test by 38 in VN."}, "notes": ["The spectrum is that of independent particles, without local fields or spin–orbit coupling. The free electrons' damping isn't calculated, but taken as 0.1 eV. The transitions between bands are smeared by 0.1 eV, and their lifetimes, which would smooth peaks and dips, are left out.", "A reflectance is a flat surface's at normal incidence, and the colour is that of its mirror reflection in daylight. They and ε are means over polarisations. The film is free-standing and has that mean ε, and the sunlight is AM1.5G. The sphere is far smaller than the wavelength, and a value for a range is a mean over photon energy. The dip is the lowest clear local minimum from 390 to 750 nm, and its place is only rough.", "r²SCAN+rVV10 puts the filled d bands of Cu too high, so any transitions from them begin too low, in a true metal by some tenths of an eV. r²SCAN+rVV10 misplaces the f levels of La, so the transitions from or to them are unreliable.", "The lowest plasmon is taken as the first energy at which ε₁ rises through zero with an ε₂ under 2, or under 5 if that zero is sharp. The strongest peak of energy loss can lie far higher. Over 8 eV ε₁ often grazes zero, so the plasmon can be many eV wide, and another zero could have counted. Its energy hasn't been tested against measurement."], "values": {"unscreened_plasma_energy_of_free_electrons_eV": 2.15, "least_unscreened_plasma_energy_over_polarisations_eV": 0.47, "polarisation_of_plasmon_and_onset": "across c", "lowest_plasmon_eV": 11.98, "interband_onset_eV": null, "reflectance_percent": {"450 nm": 37, "550 nm": 45, "633 nm": 52, "650 nm": 52}, "permittivity_at_633_nm": {"ε1": 6.5, "ε2": 23}, "dip_in_reflectance": {"wavelength_nm": 420, "reflectance_percent": 35}, "interband_ε2": {"0.5 eV": 13, "0.75 eV": 5.5, "1 eV": 1.2, "1.25 eV": 2.4, "1.5 eV": 9.3, "2 eV": 21, "3 eV": 9.4, "5 eV": 9.1}, "colour_CIELAB": {"L*": 73, "a*": 5, "b*": 10, "C*": 11}, "sunlight_absorbed_by_an_opaque_piece_percent": 58, "daylight_through_a_10_nm_film_percent": 31, "width_of_hyperbolic_range_eV": 0.05, "absorption_of_a_small_sphere_in_water_um2_per_um3": {"400 to 700 nm": 15, "700 to 1350 nm": 1.8}, "mean_interband_ε2_from_800_to_2500_nm": 5.2}, "structure": {"cell": {"a": 4.461, "c": 9.239}, "sites": [["Ba", "1a", 0, 0, 0], ["La", "1b", 0, 0, 0.5], ["Cu", "2d", "1/3", "2/3", 0.289], ["Sb", "2d", "1/3", "2/3", 0.7368]], "relaxed_in": "r²SCAN+rVV10", "starting_structure": "a calculated one from the Alexandria database"}, "ground_state": {"method": "r²SCAN+rVV10", "program": "dft", "energy_above_hull_meV_per_atom": 51, "magnetic_order": "none"}, "notes_on_the_results": {"notes": ["The free electrons' plasma energy is 2.15 eV (2.6 across c and 0.5 along c). The plasmon is given for light polarised across c, where the crystal conducts best. That polarisation's ε₁ first rises through zero at 0.78 eV, but with an ε₂ of 8.0 that is too damped to count as a plasmon. The lowest zero that is sharp, or has little loss, is the plasmon at 11.98 eV.", "Up to 8 eV, the mean ε₂ of the transitions between bands has a local peak of 24 at 1.9 eV. For light polarised across c, the ε₂ of the transitions between bands is already over 1 at 0.3 eV, the lowest energy that is looked at, so no onset is given. A clear window, in which it stays under 1 just above the plasmon, is looked for only where the plasmon lies under 5 eV.", "At 633 nm, depending on the polarisation, it reflects 53% across c and 49% along c, a contrast of 5 points by the unrounded values.", "The absorption of a small sphere of it in water has no strong, clear peak between 0.5 and 5 eV, but rises to 47 μm² per μm³ by 5 eV. The sphere's plasmon needs ε₁ near −3.5 and a small ε₂.", "From 0.3 eV, the lowest energy that is looked at, to 0.35 eV the crystal is hyperbolic: ε₁ is negative for one polarisation and positive for another, and in both larger in size than ε₂. The loss matters least at 0.30 eV, where ε is −43 + 34i across c and 21 + 15i along c. Its upper end is set by the negative ε₁, and just beyond it ε is −26 + 26i across c."]}, "run_times": {"this_property": ["r²SCAN+rVV10 single point with independent-particle optics (6 atoms, 450 k-points, 107 bands, k·p interpolation between the k-points): 58 s on 4 vCPUs (AMD EPYC)."]}}